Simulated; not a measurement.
{"formula": "Fe13Co2", "space_group": "C2/m", "property": "Bader charges", "method": {"name": "r²SCAN, with Bader's analysis of the density", "program": "our DFT code", "known_error": "In our tests on over 100 crystals, our DFT code's and VASP's mean charges of an element differed by 0.01 e in the median, and by about 0.3 e at most, in perchlorates, where our DFT code's match a calculation with all the electrons."}, "notes": ["Sites are numbered by element in the order of the structure's list, and are given only where an element's atoms differ by 0.05 e or more.", "A Bader charge is not an oxidation state: in a salt it's usually smaller, and in an alloy it also counts how the atoms share the space.", "Our own script averages the atoms' charges, and gives any maximum of the density on a bond between two like atoms of a non-metal or metalloid to those atoms.", "Electrons between the atoms, as in an electride, count as an atom's unless the density has a maximum there.", "The remaining notes are on the crystal's structure and ground state.", "r²SCAN puts the magnetic metals Cr, Fe and Co too low in energy beside many of their compounds, so one that has been made can seem unstable, most of all where that element is among its competing phases.", "r²SCAN can give a metal moments that are too large, or that the real one lacks, and can choose the wrong order."], "values": {"mean_charges_e": {"Fe": 0.04, "Co": -0.27}, "charges_of_unlike_sites_e": {"Fe1": 0.07, "Fe2": 0.04, "Fe3": -0.01, "Fe4": 0.07, "Fe5": 0.1, "Fe6": 0.03, "Fe7": 0.0}, "mean_basin_volumes_Å3": {"Fe": 11.5, "Co": 12.0}}, "structure": {"cell": {"a": 12.072, "b": 4.029, "c": 7.426, "beta": 105.92}, "sites": [["Fe", "2a", 0, 0, 0], ["Fe", "4i", 0.0681, 0, 0.3991], ["Fe", "4i", 0.1313, 0, 0.7981], ["Fe", "4i", 0.2677, 0, 0.6049], ["Fe", "4i", 0.3318, 0, 0.999], ["Fe", "4i", 0.3981, 0, 0.3991], ["Fe", "4i", 0.469, 0, 0.8014], ["Co", "4i", 0.1998, 0, 0.1993]], "relaxed_in": "r²SCAN", "starting_structure": "a calculated one from the Alexandria database"}, "ground_state": {"method": "r²SCAN", "program": "our DFT code", "energy_above_hull_meV_per_atom": 7, "magnetic_order": "ferromagnetic"}, "run_times": {"this_property": ["Our DFT code, r²SCAN single point with Bader charges (15 atoms, 576 k-points, spin-polarised): 2.8 min on 16 vCPUs (AMD EPYC)."]}}